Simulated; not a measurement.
{"formula": "Sc2Sb", "space_group": "P4/nmm", "property": "phonon-limited electrical resistivity", "method": {"name": "An attempt at harmonic phonons and their coupling to each spin's electrons by linear response in PBEsol, without spin–orbit coupling", "program": "dft", "known_error": "It leaves out magnons and disorder of the spins, and in our tests it gave 0.24 to 0.79 times the measured resistivities of seven magnets that are ordered at 300 K, and Fe's current a polarisation of 21%, against 77% measured in a film (arXiv:2412.20531)."}, "notes": ["It's in PBEsol since the DFT code's linear response in r²SCAN doesn't take magnets.", "The remaining notes are on the crystal's structure and ground state.", "r²SCAN can give a metal moments that are too large, or that the real one lacks, and can choose the wrong order."], "caution": "The crystal's structure or ground state is in some doubt; see the notes after the results.", "structure": {"origin_choice": 2, "cell": {"a": 4.219, "c": 7.834}, "sites": [["Sc", "2a", 0.75, 0.25, 0], ["Sc", "2c", 0.25, 0.25, 0.3446], ["Sb", "2c", 0.25, 0.25, 0.7199]], "relaxed_in": "r²SCAN", "starting_structure": "a measured one from the Crystallography Open Database"}, "values": {"resistivity_300K_microohm_cm": null}, "ground_state": {"method": "r²SCAN", "program": "dft", "energy_above_hull_meV_per_atom": 0, "magnetic_order": "ferromagnetic", "kind_of_order_is_decided_in_this_method": false}, "notes_on_the_results": {"notes": ["No value is given. PBEsol loses its moments, so the response would be of another state than the ground state's. Either state may be the real one.", "The remaining notes are on the crystal's structure and ground state.", "The magnetic order is undecided, since the lowest states are too close to rank with confidence."]}, "run_times": {"this_property": ["PBEsol single point, 3 runs (6 atoms): from 11 s (64 k-points, spin-polarised) to 21 s (648 k-points, spin-polarised) on 4 vCPUs (AMD EPYC), summing to 44 s.", "PBEsol relaxation (6 atoms, 294 k-points, spin-polarised, 6 steps): 23 s on 4 vCPUs (AMD EPYC).", "Together these used 4.5 vCPU-minutes."]}}